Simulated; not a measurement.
{"formula": "VF3", "space_group": "I4_1/a", "property": "magnetic ground state among collinear orders", "method": {"name": "r²SCAN+U (U = 1 eV on V)", "program": "dft", "known_error": "On oxides and halides with a U in our tests, it told rightly whether a magnet has a net moment or is an antiferromagnet in 158 of 184, missed measured ordered moments by 0.3 μB on average, and gave an order to 10 of 11 that really have none. Its competing phases and elements may have used any of our builds. Put on one zero, their energies agreed within 0.13 meV per atom in nine of ten, but about one magnetic run in fifty ended in another state."}, "notes": ["The moments are spins alone, and a site's is that within a sphere whose radius is about 0.4 of its atom's shortest bond.", "In our tests on five chlorides and bromides, the gap in r²SCAN with a U was up to 1.5 eV too narrow. We have tested no fluoride, whose gap may be several eV too narrow.", "With a U, an order of the d orbitals can distort a crystal far more than it really does."], "caution": "Some of these results are doubtful; see the notes after them.", "values": {"magnetic_order": "ferromagnetic", "kind_of_order_is_decided_in_this_method": true, "net_moment_μB_per_formula_unit": 2.0, "magnetisation_T": 0.33, "site_moments_μB": {"V": 1.54}, "list_of_orders": [{"order": "parallel spins", "energy_meV_per_magnetic_atom": 0}, {"order": "spins opposed in 1/3 of the V–V pairs at 3.67 Å and 2/3 at 6.35 Å", "energy_meV_per_magnetic_atom": 7.7}, {"order": "spins opposed in 2/3 of the V–V pairs at 3.67 Å and 2/3 at 6.35 Å", "energy_meV_per_magnetic_atom": 15.2}, {"order": "spins opposed in 2/3 of the V–V pairs at 3.67 Å and 1/3 at 6.35 Å", "energy_meV_per_magnetic_atom": 15.3}]}, "structure": {"origin_choice": 2, "cell": {"a": 7.322, "c": 10.391}, "sites": [["V", "8c", 0, 0, 0], ["F", "8e", 0, 0.25, 0.3107], ["F", "16f", 0.1863, 0.0622, 0.1213]], "relaxed_in": "r²SCAN+U (U = 1 eV on V)", "starting_structure": "a calculated one from the Open Quantum Materials Database"}, "ground_state": {"method": "r²SCAN+U", "program": "dft", "energy_above_hull_meV_per_atom": 15}, "notes_on_the_results": {"notes": ["By their coarse meshes of k-points, the list's energies can be several meV off.", "The crystal's structure is within 0.1 Å of space group Fd-3m.", "The crystal's relaxation began in space group Fd-3m with 16 atoms in the primitive cell, and didn't keep that symmetry.", "The crystal lies 15 meV per atom above another structure of this formula, one from the Materials Project in space group R-3c.", "The pairs that F bridges at over 140° are V–F–V at 3.67 Å (141 to 142°).", "This is the lowest state found from seven collinear starts. The list's distances and energies, per V, are from rougher runs with fewer k-points, on the structure relaxed from parallel spins. With the two compared states relaxed and with the full k-points, the best other state lies 7.5 meV per V higher. The list leaves out the state without moments, which lies at +1916.", "The electrons with a U may settle in several states, and this is the lowest that a search found in this cell. The orbitals with a U have less symmetry than the starting structure, and the atoms were free to follow. A run that starts from free atoms' orbitals, with high parallel spins, ends instead in a metal. That lies 65 meV per atom above the lowest state that a search of the orbitals finds, with both on a starting guess that a learned potential had relaxed and DFT hadn't."]}}